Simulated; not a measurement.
{"fragment": "H2", "formula": "H2", "covered_by": "O*, 12 in the cell, or 11.8 a nm²", "face": "Ru(0001)", "about": "Part of a network of reactions for the thermal atomic layer deposition of Ru on itself. The slab was cut from the crystal at rev-vdW-DF2's lattice (a = 2.711, c = 4.276 Å), and is 6.4 Å thick, with its lowest 50% of atoms held. In rev-vdW-DF2's tests of this slab with Cl, CO and an adatom, a finer k-mesh than the energies' moved an energy of adsorption by up to 0.01 eV (0.5%), a wider cell (where the site was the same) by 0.01 eV (0.6%), and more held layers by 0.07 eV (3.3%), where the percentages are of those energies' mean size.", "method": "Plane-wave PAW DFT in our DFT code. rev-vdW-DF2 made the structures and vibrations, from starts that learned potentials proposed, and r²SCAN+rVV10, optB88-vdW and RPBE are single points on those structures. optB88-vdW is close kin to rev-vdW-DF2, so their agreement shows little. RPBE has no dispersion, so it binds large fragments too weakly, to the slab and to each other. A star marks what is adsorbed. Energies are electronic, with no zero-point energy unless they say so. PET-MAD ran with D3 dispersion. The slab is Ru64, with its lowest 32 atoms held, in a cell of 1.02 nm² by 25 Å, with a dipole correction. Its k-mesh is 2×2 shifted for structures and 3×3 shifted for energies, which are extrapolated from a Gaussian smearing of 0.2 eV. Each energy had a search for lower electronic states. rev-vdW-DF2's also tested for a magnet, and the other methods have spin only where it found one. In a bond or a structure the slab's atoms are marked (s) and the layer's (l), and z is from the slab's highest atom under the layer alone. Atoms count as bonded within 1.22 times the sum of their covalent radii plus 0.1 Å, and hollows of different stacking aren't told apart. Wavenumbers are with the slab held still, so by the reduced mass the stretch of a bond to one of its atoms is too low, by up to about half where that atom is much the lighter. The layer is held still too, so the stretch of a heavy atom's bond to one of its light atoms can be several times too low. The layer's copies are spectators, and whatever the equation names is added to them. Every structure has that same count, which stay whole on the slab but are arranged anew, and its energy is taken against the layer alone, as its own search arranged it, which needn't be the lowest way. What is added can squeeze the spectators into the rest of a small cell, which can cost more than on a wide face at this coverage. Only a metal atom that is added, bare or in a complex, may bond to spectators, and not if one of its ligands is their like. Any other bond to one counts as another species, and so as another step. Whether such a layer would form, or last at a process's temperature, isn't tested here.", "the_layer_alone_in_rev-vdW-DF2": {"copies_by_their_bonds": {"O to 3 Ru": 12}}, "known_errors": ["Against 9 binding energies of H, O and small molecules on Ru, Rh and Ir, derived from measurements, the mean absolute error was 0.33 eV (29% of the mean size) in rev-vdW-DF2, 0.49 (43%) in r²SCAN+rVV10, 0.33 (29%) in optB88-vdW and 0.29 (25%) in RPBE. In rev-vdW-DF2, all of them were too strong. RPBE's error is mostly that of NH₃ and two alkanes, which it binds too weakly or not at all. In rev-vdW-DF2, 7 differences between them of over 0.2 eV (0.61 on average) were 25% off, and 100% had the right sign. So rev-vdW-DF2 missed our pass mark (0.2 eV and 25%, with differences under 50% off and 85% right in sign). Trends between faces are barely tested. No measured case had a halogen, a precursor or a large ligand, or was on Mo or a compound.", "That check is of clean faces. Among spectators only two values were checked, water's binding among O on Ru and CO's barrier to burning among O on Rh (with 0.44 of a layer, against the measured 0.5), and the mean absolute error was 0.18 eV (20% of the mean size) in rev-vdW-DF2, 0.33 (37%) in r²SCAN+rVV10, 0.18 (21%) in optB88-vdW and 0.27 (30%) in RPBE. These are too few for a pass.", "A lower arrangement may exist. A fragment that is no step's reactant has seldom had such a start.", "Of 161 random states and tops on covered faces, a search twice as long from another seed found one lower by over 0.1 eV for 29 (18%), by 1.12 eV at most, and only a higher one for 25. It found one for 1 of the 2 that had none.", "In 14 random cases with no spin in the narrower cells, VASP's r²SCAN+rVV10 gave the saddles' heights over their two ends within 0.008 eV of this program's on average (1.0% of their mean size), and 0.04 eV at worst."], "search": "The learned potential PET-MAD relaxed 56 starts, and then 32 changes to the lowest. The starts brought the free molecule down onto the layer or into a hole in it, or took its poses from the clean face, so a lower form may lie behind a barrier. Some were set aside, as it left the surface (2 starts). Another learned potential relaxed the lowest again. DFT relaxed 5 of the proposed structures.", "reaction": "H2(g) → H2*", "its_energy_eV": {"covered": {"rev-vdW-DF2": -0.07, "r²SCAN+rVV10": -0.08, "optB88-vdW": -0.1, "RPBE": 0.02, "range": "0.12 eV, of values near zero (0.03 eV without RPBE)", "signs": "too near zero to tell"}, "clean": {"rev-vdW-DF2": -0.52, "r²SCAN+rVV10": -0.69, "optB88-vdW": -0.44, "RPBE": -0.28}}, "rise_from_the_clean_face_eV": {"rev-vdW-DF2": 0.45, "r²SCAN+rVV10": 0.61, "optB88-vdW": 0.35, "RPBE": 0.31, "range": "0.30 eV, 70% of their mean size (0.26 eV without RPBE)", "signs": "agree"}, "entrance": {"about": "A rough estimate of what it costs to get through the layer. PET-MAD pressed the molecule through the layer onto the slab and lifted it off in several ways, and DFT relaxed only the highest point of the lowest one or two, with the height of its centre held and springs that keep its bonds from stretching far, which can raise it. A point whose layer then moved by over 0.8 Å is passed over, so the easiest way in may be lower. It lay 1.9 Å from the slab. That is no saddle, it includes any rearranging of the layer, and the factor has no entropy.", "above_the_free_molecule_eV": {"rev-vdW-DF2": 0.26, "r²SCAN+rVV10": 0.14, "optB88-vdW": 0.29, "RPBE": 0.54, "range": "0.40 eV, 130% of their mean size (0.15 eV without RPBE)", "signs": "agree"}, "°C": [200, 300, 400], "log10_Boltzmann_factor": {"rev-vdW-DF2": [-2.8, -2.3, -2.0], "r²SCAN+rVV10": [-1.4, -1.2, -1.0], "optB88-vdW": [-3.1, -2.6, -2.2], "RPBE": [-5.7, -4.7, -4.0], "range": [4.3, 3.5, 3.0], "range_without_RPBE": [1.7, 1.4, 1.2]}}, "in_rev-vdW-DF2": {"bonded": "it lies clear of the slab", "bonded_on_the_clean_face": "H to 1 Ru (×2)", "bonds_to_the_slab_Å": "none, and the nearest contact is 3.64 Å", "own_bonds_Å": {"H1–H2": 0.75}, "bader_charge_e": 0.0, "bader_charges_e": {"H1": 0.0, "H2": 0.0}, "work_function_eV": {"the_layer_alone": 6.48, "with_it": 6.46}, "wavenumbers_cm-1": "99i 14i 104 144 195 4277", "to_the_nearest_spectators_Å": ["H2–O(l) 3.19", "H1–O(l) 3.22", "H2–O(l) 3.31"], "structure_Å": "H1 0.00 0.00 3.39; H2 0.34 -0.67 3.38; O(l) 1.55 -2.64 1.20; O(l) -1.15 2.05 1.20; O(l) -1.17 -2.64 1.20"}, "notes": ["H2* is bound differently on the clean face (H to 1 Ru (×2)), so the two faces' values are of unlike states."], "doubts": ["Some of these results are doubtful; see the notes after them."], "notes_on_the_results": {"doubts": ["H2* has an imaginary mode, of 99i cm⁻¹, so a lower structure may lie near.", "On PET-MAD 9 of 40 starts of H2* on the clean face broke up, so it may split as it lands. Its state is only the lowest that stayed whole."]}, "run_times": ["a search for a fragment's layers with the learned potential PET-MAD (82 atoms): 707 s on 16 vCPUs (AMD EPYC).", "anneals by molecular dynamics, and relaxations with a learned potential, and not DFT (76 atoms): 113 s on one shared H100.", "relaxations with a learned potential, and not DFT, 2 runs (76 to 78 atoms): 1 to 2 s each on one shared H100.", "rev-vdW-DF2 relaxation of a slab in our DFT code, 10 runs (76 to 78 atoms): 34 to 125 s each on 16 vCPUs (AMD EPYC).", "rev-vdW-DF2 single point on a slab in our DFT code, with a search for lower electronic states, 6 runs (76 to 78 atoms): 17 to 242 s each on 16 vCPUs (AMD EPYC).", "a search for a fragment's poses with the learned potential PET-MAD (66 atoms): 158 s on 16 vCPUs (AMD EPYC).", "a search for a fragment's poses among spectators with the learned potential PET-MAD (78 atoms): 148 s on 16 vCPUs (AMD EPYC).", "r²SCAN+rVV10 single point on a slab in our DFT code, with a search for lower electronic states, 4 runs (76 to 78 atoms): 125 to 155 s each on 16 vCPUs (AMD EPYC).", "optB88-vdW single point on a slab in our DFT code, with a search for lower electronic states, 4 runs (76 to 78 atoms): 38 to 57 s each on 16 vCPUs (AMD EPYC).", "RPBE single point on a slab in our DFT code, with a search for lower electronic states, 4 runs (76 to 78 atoms): 32 to 37 s each on 16 vCPUs (AMD EPYC).", "rev-vdW-DF2 force constants of an adsorbate by finite differences in our DFT code (78 atoms): 166 s on 16 vCPUs (AMD EPYC).", "rev-vdW-DF2 relaxation with a molecule's height held in our DFT code, with the learned potential PET-MAD choosing the steps, 2 runs (78 atoms): 55 to 62 s each on 16 vCPUs (AMD EPYC)."]}